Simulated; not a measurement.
{"formula": "ThO2", "space_group": "Fm-3m", "property": "spin–orbit splittings at the band edges", "method": {"name": "r²SCAN with spin–orbit coupling", "program": "dft", "known_error": "In our tests on 11 semiconductors with no atom heavier than tellurium, r²SCAN's split-off energies were typically 5% under the measured ones (in Carrier and Wei, arXiv:cond-mat/0403409), while its gaps are usually too narrow, and its spin splittings have had only one test against measurement (Sakano et al., arXiv:1205.3005)."}, "notes": ["The bands, and so the gap, were made self-consistent with spin–orbit coupling, with no atom moved.", "The crystal has an inversion, which with time reversal keeps every level twofold, so no band's spins are split.", "Coordinates of k are in the reciprocal axes of the conventional cell.", "The remaining notes are on the crystal's structure and ground state.", "The gap in r²SCAN is typically 20 to 30% too narrow, by our tests."], "values": {"r²SCAN_gap_without_the_coupling_eV": 4.91, "r²SCAN_gap_with_the_coupling_eV": 4.9, "valence_top_at": "near k = (0.53, 0.53, 0)", "conduction_bottom_at": "near k = (0.65, 0.65, 0.01)", "valence_spin_splitting_meV": 0, "valence_spin_splitting_coefficient_α_eV_Å": 0, "conduction_spin_splitting_meV": 0, "conduction_spin_splitting_coefficient_α_eV_Å": 0}, "measured": ["The measured band gap is 5.9 eV, at an unstated temperature, on a single crystal and a film, taken here to be of the form with space group Fm-3m (quoted by Elwell et al., Nature, 2025).", "A measured gap includes the effects of vibrations and of spin–orbit coupling, which usually narrow it, and an optical one is lower again by the exciton's binding. Where the gap is indirect, a value that isn't said to be direct or indirect may be the lowest direct gap.", "Measured: band gap 5.4 eV (fluorite (cubic), single crystal, spectroscopic ellipsometry).", "Measured: band gap 5.5 eV (approximate)."], "structure": {"cell": {"a": 5.602}, "sites": [["Th", "4a", 0, 0, 0], ["O", "8c", 0.25, 0.25, 0.25]], "relaxed_in": "r²SCAN", "starting_structure": "a measured one from the Crystallography Open Database"}, "ground_state": {"method": "r²SCAN", "program": "dft", "energy_above_hull_meV_per_atom": 0, "magnetic_order": "none"}, "notes_on_the_results": {"notes": ["Without the coupling, neither edge is a threefold level that lies clear of the other bands, so no split-off energy is given."]}, "run_times": {"this_property": ["r²SCAN+SOC single point with band energies (3 atoms, 6×6×6 k-mesh, with a search for the band edges over many further k-points): 3 s on 4 vCPUs (AMD EPYC)."]}}